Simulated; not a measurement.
{"series": "V through openings in monolayer 1H-TaS₂", "what_changes": "the opening", "about": "These values are gathered from the members' own records, and the series may have further members that aren't given here. A pair of members is compared in the methods that have both. The methods disagree on it if two put it in opposite orders, each by more than any stated margin, and it's otherwise too close to tell if one is within that margin. Signs are counted likewise. A percentage is null where the mean size is within the margin. Agreement between methods doesn't show that they're right.", "quantities": [{"quantity": "the barrier for one neutral atom to pass through, from where it lands on the upper face (0 where it falls into the opening; a low one can hide a deep trap, as it leaves out the energy to get away), in eV", "methods_and_checks": ["Plane-wave PAW DFT in our DFT code, on a neutral, free-standing sheet. r²SCAN+rVV10 (in TaS₂ and NbS₂, rev-vdW-DF2) relaxed the minima and paths, which the learned potential PET-MAD-S 1.6 proposed, and the other functionals are single points at its structures. The barriers are unchecked, as we found no measured one for a metal's passage through a known opening. Against related measurements, mostly on supported sheets or bulk crystals, r²SCAN+rVV10 missed two of our marks. Taking a top under the free atom's energy plus 0.3 eV as passable, it gave 4 of 5 reported outcomes (3 of them inferred with DFT's help), but not the only one that was blocked, Au at bilayer silica. For K on graphene it gave a binding 46% (0.46 eV) stronger, and a height just over 7% lower, than those on graphite, against marks of 25% and 7%. It met our marks on 6 bond lengths in graphene's holes (1.2% off on average; 4 are EXAFS fits of N-doped carbon powders) and on adatoms' sites and magnetism (5 of 6 right, but not Co's site). The search can miss a lower path or minimum. A second one, with other random starts and twice the effort, moved 5 of 58 random cases' barriers by over 0.1 eV: one down by 0.4 eV (53%), and four up by 8 to 14%. Another learned potential led DFT to a barrier over 0.1 eV lower in 2 of 27 (by 4 to 5%), and to such a deeper minimum in 1 of 28 (by 7% of its binding). Cells about twice as large moved 10 barriers by 0.05 eV on average (1.5% of their mean, but 45% of the smallest), and their binding energies by up to 7%, though the cases that depend most on the k-mesh weren't among them. In 4 cases VASP, on the same structures, differed by up to 0.02 eV in the barrier (at most 8%) and up to 0.13 eV in the binding energy (29% of that one)."], "members": [{"member": "O in place of one S of the upper face", "rev-vdW-DF2": 2.71, "r²SCAN+rVV10": 2.95, "RPBE": 2.73}, {"member": "no defect", "rev-vdW-DF2": 2.91, "r²SCAN+rVV10": 3.23, "RPBE": 2.98}, {"member": "one S vacancy in the upper face", "rev-vdW-DF2": 1.95, "r²SCAN+rVV10": 2.26, "RPBE": 1.96}, {"member": "one Ta vacancy", "note": "From above the atom relaxes as far as it does from below, so no barrier was found on the way in. What holds it back is the depth of its minimum. Another drop stopped further out, at a height of 2.1 Å and 4.3 eV higher in rev-vdW-DF2, and the hop in from there wasn't climbed. In rev-vdW-DF2 the opening holds the atom 5.0 eV more tightly than the perfect sheet does, so getting away costs more than passing.", "rev-vdW-DF2": 0.0}, {"member": "two S vacancies, one in each face and as close as they can be", "note": "In rev-vdW-DF2 the cell's moment is 2 μB at the upper landing and 0 at the top, so the barrier assumes that the spin changes freely on the way.", "rev-vdW-DF2": 2.01, "r²SCAN+rVV10": 2.48, "RPBE": 2.31}], "agreement": {"margin": 0.1, "all methods": {"on_each_member's_sign": {"agree": 4, "disagree": 0}, "on_each_pair's_order": {"agree": 5, "disagree": 0, "too_close_to_tell": 1}}, "r²SCAN+rVV10 against rev-vdW-DF2": {"on_each_member's_sign": {"agree": 4, "disagree": 0}, "on_each_pair's_order": {"agree": 5, "disagree": 0, "too_close_to_tell": 1}, "mean_difference": 0.335, "mean_absolute_difference_as_percent_of_the_mean_size": 14.0, "mean_absolute_difference_in_changes_between_members_as_percent_of_their_mean_size": 19.6}, "RPBE against rev-vdW-DF2": {"on_each_member's_sign": {"agree": 4, "disagree": 0}, "on_each_pair's_order": {"agree": 5, "disagree": 0, "too_close_to_tell": 1}, "mean_difference": 0.1, "mean_absolute_difference_as_percent_of_the_mean_size": 4.2, "mean_absolute_difference_in_changes_between_members_as_percent_of_their_mean_size": 25.7}}}, {"quantity": "the atom's binding energy in the deepest minimum that was found at the opening with the sheet's atoms in their places, from the free atom (positive where it binds), in eV", "methods_and_checks": ["Plane-wave PAW DFT in our DFT code, on a neutral, free-standing sheet. r²SCAN+rVV10 (in TaS₂ and NbS₂, rev-vdW-DF2) relaxed the minima and paths, which the learned potential PET-MAD-S 1.6 proposed, and the other functionals are single points at its structures. The barriers are unchecked, as we found no measured one for a metal's passage through a known opening. Against related measurements, mostly on supported sheets or bulk crystals, r²SCAN+rVV10 missed two of our marks. Taking a top under the free atom's energy plus 0.3 eV as passable, it gave 4 of 5 reported outcomes (3 of them inferred with DFT's help), but not the only one that was blocked, Au at bilayer silica. For K on graphene it gave a binding 46% (0.46 eV) stronger, and a height just over 7% lower, than those on graphite, against marks of 25% and 7%. It met our marks on 6 bond lengths in graphene's holes (1.2% off on average; 4 are EXAFS fits of N-doped carbon powders) and on adatoms' sites and magnetism (5 of 6 right, but not Co's site). The search can miss a lower path or minimum. A second one, with other random starts and twice the effort, moved 5 of 58 random cases' barriers by over 0.1 eV: one down by 0.4 eV (53%), and four up by 8 to 14%. Another learned potential led DFT to a barrier over 0.1 eV lower in 2 of 27 (by 4 to 5%), and to such a deeper minimum in 1 of 28 (by 7% of its binding). Cells about twice as large moved 10 barriers by 0.05 eV on average (1.5% of their mean, but 45% of the smallest), and their binding energies by up to 7%, though the cases that depend most on the k-mesh weren't among them. In 4 cases VASP, on the same structures, differed by up to 0.02 eV in the barrier (at most 8%) and up to 0.13 eV in the binding energy (29% of that one)."], "members": [{"member": "O in place of one S of the upper face", "rev-vdW-DF2": 5.72, "r²SCAN+rVV10": 5.05, "RPBE": 4.87}, {"member": "no defect", "rev-vdW-DF2": 5.47, "r²SCAN+rVV10": 4.54, "RPBE": 4.63}, {"member": "one S vacancy in the upper face", "note": "In rev-vdW-DF2 a minimum with an atom of the sheet out of its place lies 0.05 eV deeper. In rev-vdW-DF2 a minimum away from the opening lies 0.2 eV deeper.", "rev-vdW-DF2": 4.79, "r²SCAN+rVV10": 4.27, "RPBE": 4.03}, {"member": "one Ta vacancy", "rev-vdW-DF2": 10.44, "r²SCAN+rVV10": 10.46, "RPBE": 9.75}, {"member": "two S vacancies, one in each face and as close as they can be", "rev-vdW-DF2": 5.06, "r²SCAN+rVV10": 4.74, "RPBE": 4.34}], "agreement": {"margin": 0.1, "all methods": {"on_each_member's_sign": {"agree": 5, "disagree": 0}, "on_each_pair's_order": {"agree": 9, "disagree": 1}}, "r²SCAN+rVV10 against rev-vdW-DF2": {"on_each_member's_sign": {"agree": 5, "disagree": 0}, "on_each_pair's_order": {"agree": 9, "disagree": 1}, "mean_difference": -0.484, "mean_absolute_difference_as_percent_of_the_mean_size": 7.8, "mean_absolute_difference_in_changes_between_members_as_percent_of_their_mean_size": 18.8}, "RPBE against rev-vdW-DF2": {"on_each_member's_sign": {"agree": 5, "disagree": 0}, "on_each_pair's_order": {"agree": 10, "disagree": 0}, "mean_difference": -0.772, "mean_absolute_difference_as_percent_of_the_mean_size": 12.3, "mean_absolute_difference_in_changes_between_members_as_percent_of_their_mean_size": 3.7}}}]}